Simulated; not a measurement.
{"formula": "K3Tb2DySe6", "space_group": "C2/m", "property": "relaxed structure and formation energy", "method": {"name": "r²SCAN+rVV10", "program": "our DFT code"}, "notes": ["A learned potential took the relaxation's first steps, and DFT finished it. No distortion of lower symmetry was looked for, except any that an order of spins or orbitals brings, so the crystal may be unstable against one.", "The hull is built from a list of measured and predicted phases of these elements, in the same method. Most of those were relaxed by a learned potential and then loosely by DFT, which in a few left the potential's cell as it was.", "A label such as K1 counts that element's sites, in the structure's order.", "The formation energy is relative to bcc K, hcp Tb (taken without spin, though weak 5d moments would lower that metal by about 20 meV per atom in r²SCAN with 4f frozen), hcp Dy (taken without spin, though weak 5d moments would lower that metal by about 20 meV per atom in r²SCAN with 4f frozen) and trigonal Se.", "Our list of phases has no other structure of this formula, so none was compared.", "Tb and Dy are calculated as trivalent, with their 4f electrons held in the core, so those moments and levels are left out. Their PAW files are pslibrary's, regenerated with an added f projector that was set by agreement with VASP.", "Holding 4f in the core leaves false steps in formation energy from one lanthanide to the next. The energy above the hull mostly cancels these steps. A frozen 4f shell overstates the lanthanides' contraction. In our r²SCAN tests against measured cells, insulators' volumes were typically 2% too large with Pr or Nd and 1 to 2% too small with Dy to Tm, against 0.5% too large with Y, La or Lu.", "The gap in r²SCAN+rVV10 is usually too narrow, but the 4f levels that are left out, above all Pr's and Tb's, can really lie inside a wide gap, and make the real one narrower still."], "values": {"formation_energy_eV_per_atom": -2.059, "energy_above_hull_meV_per_atom": 0, "band_gap_eV": 2.22, "gap_is_direct": false, "least_direct_gap_eV": 2.71, "density_g_per_cm3": 5.19, "volume_Å3_per_atom": 28.56, "magnetic_order_without_4f_moments": "none", "dimensions_of_bonding": 3, "is_polar": false, "nearest_neighbours_Å": {"Dy–Se": 2.87, "Tb–Se": 2.88, "K–Se": 3.26}, "neighbours": {"K1": "6 Se (4 at 3.26 and 2 at 3.27 Å) [KSe₆ octahedron, angles 79 to 101°]", "K2": "6 Se at 3.27 Å [KSe₆ octahedron, angles 79 to 101°]", "Tb": "6 Se at 2.88 Å [TbSe₆ octahedron, angles 87 to 93°]", "Dy": "6 Se at 2.87 Å [DySe₆ octahedron]", "Se1": "1 Dy at 2.87 Å, 2 Tb at 2.88 Å and 3 K at 3.27 Å", "Se2": "1 Dy at 2.87 Å, 2 Tb at 2.88 Å and 3 K (1 at 3.26 and 2 at 3.27 Å)"}, "lowest_mixture_of_other_formulas": [{"formula": "KTbSe2", "space_group": "R-3m", "share_of_atoms": 0.667, "formation_energy_eV_per_atom": -2.06, "structure_is_by_analogy": true}, {"formula": "KDySe2", "space_group": "R-3m", "share_of_atoms": 0.333, "formation_energy_eV_per_atom": -2.059, "structure_is_by_analogy": true}], "energy_above_that_mixture_meV_per_atom": 0}, "structure": {"cell": {"a": 7.238, "b": 12.536, "c": 7.93, "beta": 107.72}, "sites": [["K", "2a", 0, 0, 0], ["K", "4g", 0, 0.333, 0], ["Tb", "4h", 0, 0.1666, 0.5], ["Dy", "2d", 0, 0.5, 0.5], ["Se", "4i", 0.2373, 0, 0.7082], ["Se", "8j", 0.2355, 0.3339, 0.7082]], "relaxed_in": "r²SCAN+rVV10", "before_relaxation": {"source": "a calculated one from the Alexandria database", "space_group": "C2/m", "cell": {"a": 7.317, "b": 12.674, "c": 8.062, "beta": 107.61}, "sites": [["K", "2a", 0, 0, 0], ["K", "4g", 0, 0.3331, 0], ["Tb", "4h", 0, 0.1666, 0.5], ["Dy", "2d", 0, 0.5, 0.5], ["Se", "4i", 0.2363, 0, 0.7057], ["Se", "8j", 0.2347, 0.3339, 0.7057]]}}, "notes_on_the_results": {"notes": ["Through its 6 Se, Tb shares edges with 3 Tb and 3 Dy. Through its 6 Se, Dy shares edges with 6 Tb. That count leaves out K.", "No moments survive from a start with parallel spins.", "The band gap is indirect, from Γ to the zone-boundary point k = (0, 1, 0). The least direct gap lies at a point near k = (0, 0.85, 0). Here k is in the reciprocal axes of the conventional cell."], "on_the_method": {"known_error": "On compounds with a large volume per atom in our tests, it missed measured formation enthalpies by 0.06 eV per atom and volumes by 1.7% on average. Its competing phases and elements may have used any of our builds. Put on one zero, their energies agreed within 0.13 meV per atom in nine of ten, but about one magnetic run in fifty ended in another state."}}, "run_times": {"relaxation_and_ground_state": ["The learned potential PET-OMat, first guess at the structure, which DFT may not use (12 atoms): 11 s on 4 vCPUs (AMD EPYC).", "Our DFT code, r²SCAN+rVV10 single point (12 atoms, 30 k-points, spin-polarised): 56 s on 4 vCPUs (Intel Xeon).", "Our DFT code, r²SCAN+rVV10 single point (12 atoms, 5×5×5 k-mesh): 10 s on 16 vCPUs (Intel Xeon).", "Our DFT code, r²SCAN+rVV10 relaxation (12 atoms, 30 k-points, 5 steps): 10 s on 16 vCPUs (Intel Xeon).", "Our DFT code, r²SCAN+rVV10 single point with band energies, 3 runs (12 atoms, 30 k-points): from 14 s (bands at 47 k-points) to 19 s (bands at 69 k-points) on 16 vCPUs (Intel Xeon), summing to 47 s.", "Together these used 22 vCPU-minutes."]}}